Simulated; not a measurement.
{"material": "amorphous SiO₂/largely crystalline HfO₂ with an oxide layer of 50% Be and 50% C, at 3.6×10¹⁴ cations/cm²", "family": "thinner and thicker dipole layers between amorphous silica and largely crystalline hafnia", "design": {"dopant": "Be", "codopant": "C", "share": 50, "cations": 4}, "added_cations_1e14_per_cm2": {"Be": 1.81, "C": 1.81}, "method": "Learned potentials made this structure. NEP89 quenched the two films, and PET-MAD relaxed them, and then, with every mass set to 25 u, melted the middle of the stack at 5000 K, held it at 3200 K for 4.5 ps, cooled it to 1400 K in 9 ps and then to 100 K, and relaxed it. r²SCAN at 500 eV (PAW, Γ point, dipole correction) then relaxed it for up to 12 steps, towards 0.12 eV/Å. Atoms tagged 0 stayed where the potentials put them, and those tagged 2 moved as one body. The undoped stacks' and crystalline oxides' values were calculated beforehand in the DFT code, with the same PAW files. A threshold shift is the vacuum step of a blank, which is the same stack with a layer of HfO₂, less this stack's. In trials with C alone, at eight cations a cell, no chain of bonds joined the silica to the hafnia in 12 of 16 cells. The shift of such a cell is that of two separate faces with the oxide between them, and not of a bonded gate stack. About half of the carbon was free CO₂. The blank's layer has as many cations as this one. What HSE06 adds to the blank is taken from a blank with eight. No cell was tested for whether bonds still join the silica to the hafnia.", "check_against_measurements": "At this dose the method failed its check. With La, Al and Y, mean shifts from the blank were 0.165 V off, where predicting no shift gives 0.166, though the three came out in the measured order. From the stack with no layer, which wasn't the check's zero, they were 0.05 V off. The measured values were interpolated or scaled from other doses, and the other elements and quantities are unchecked at this one. No measured shift was compared for Be. No measured shift was compared for C.", "limits": "There is no silicon channel, gate metal or fixed charge, and the layer was put at the interface by hand. The potentials have no explicit long-range electrostatics. PET-MAD's energies favour large dipoles more than r²SCAN's do, so it probably exaggerates differences between layers. The slab's free faces can set its gap. The melt's height is fixed by an assumed volume for each oxide, which the added thickness mostly repeats.", "note": "This is one small glass. Its step scatters from glass to glass by 0.6 to 1.2 V, depending on the layer, so only the mean of many is a prediction. A state's shares are as the DFT code divides it among the atoms, and another division would give other shares.", "zero_of_the_shifts": "The blank only adds HfO₂ to HfO₂, which should shift nothing, yet its vacuum step lies 0.21 ± 0.05 V from that of the stack with no layer, for an unknown cause. So the zero of these shifts is unsure by about that much, and those from the blank were mostly more negative than the measured ones. This layer's mean shift is negative from the blank and positive from the stack with no layer, so the calculation doesn't show which way it moves a threshold.", "threshold_shift_of_all_cells_V": {"mean": -0.078, "standard_error": 0.097, "cells": 120, "mean_from_the_stack_with_no_layer": 0.145}, "r2SCAN": {"vacuum_step_hafnia_less_silica_eV": -1.536, "slab_gap_eV": 4.181, "highest_filled_state_shares": {"O": 0.95, "Si": 0.0, "Hf": 0.05, "C": 0.0, "Be": 0.0}, "lowest_empty_state_shares": {"O": 0.39, "Si": 0.0, "Hf": 0.61, "C": 0.0, "Be": 0.0}, "threshold_shift_V": -0.711, "largest_force_left_eV_per_angstrom": 0.515, "dopants": {"Be": {"effective_coordination_number": 2.96, "oxygen_bond_angstrom": 1.539, "share_of_its_oxygens_on_Si": 0.2, "share_of_its_oxygens_on_Hf": 1.0}, "C": {"effective_coordination_number": 2.49, "oxygen_bond_angstrom": 1.221, "share_of_its_oxygens_on_Si": 0.0, "share_of_its_oxygens_on_Hf": 0.6}}, "Si_O_Si_bridges": 45, "oxygens_on_one_Si": 6, "O_O_bonds": 0}, "structure_from_the_learned_potentials": {"cell_angstrom": [10.5, 10.5, 28.0], "elements": "O O O O Si Si O Si Si Si Si O O Si O O O O Si O O O Si O O O Si Si O Si Si Si Si O O O O Si O O O Si O Si O O O O Si O O O O O O Si Si O Si O O O O O Si O O O O Si O O Hf O O O O O O O O O O O O O O Hf O Hf O Hf O O Hf O O O O O Hf Hf O Hf O O O O O Hf O Hf Hf Hf O Hf O Hf O Hf O O O O O O Hf Hf Hf O Hf O O O Hf Hf Hf O O O O Hf Hf O O O O C O O C Be O Be", "tags": "1110011010111111010010010010010001010111011110111000001101001110101001011121111211222112221122121211212122222221122212121212111222121121211211121111111111", "positions_angstrom": [[1.315, 4.558, 11.391], [10.341, 6.553, 14.586], [9.161, 2.608, 15.46], [1.158, 9.436, 7.424], [10.282, 9.322, 8.23], [6.873, 5.985, 12.867], [3.196, 0.172, 12.831], [3.871, 9.848, 6.738], [0.797, 3.494, 12.493], [7.702, 5.45, 6.69], [3.665, 0.276, 9.61], [3.881, 6.732, 10.716], [0.614, 6.695, 10.045], [9.082, 7.511, 14.792], [4.315, 8.328, 12.738], [9.779, 3.02, 12.228], [6.388, 6.367, 6.49], [0.542, 10.458, 12.53], [8.786, 3.986, 9.083], [4.925, 8.612, 6.568], [10.3, 4.363, 9.342], [4.45, 1.598, 9.06], [5.206, 7.167, 7.251], [8.426, 10.337, 12.407], [5.641, 7.363, 8.816], [8.546, 9.056, 5.65], [3.213, 7.374, 12.021], [4.771, 2.083, 7.546], [7.656, 3.997, 5.955], [1.06, 5.156, 9.912], [1.164, 9.407, 5.812], [3.706, 4.853, 8.146], [9.131, 0.048, 6.053], [4.913, 4.927, 9.287], [3.899, 6.18, 7.211], [7.981, 3.58, 10.403], [9.299, 10.493, 7.683], [8.223, 3.358, 11.978], [5.815, 10.48, 12.882], [7.791, 7.045, 13.827], [9.624, 7.906, 7.77], [9.751, 9.527, 12.836], [2.019, 8.351, 11.46], [7.227, 0.678, 13.087], [4.593, 9.988, 10.673], [0.422, 7.996, 5.404], [2.274, 0.62, 10.41], [6.394, 6.32, 11.314], [5.303, 6.328, 10.06], [3.931, 3.467, 7.315], [6.352, 2.299, 7.414], [4.395, 0.877, 6.503], [0.125, 0.099, 5.347], [2.744, 9.601, 5.554], [8.097, 0.603, 16.932], [1.902, 0.685, 12.012], [9.46, 7.758, 6.134], [7.86, 4.704, 12.779], [7.792, 2.586, 6.761], [8.871, 6.288, 5.914], [8.143, 5.877, 18.919], [7.277, 2.165, 12.483], [5.699, 5.789, 13.945], [8.246, 1.367, 5.771], [4.485, 9.87, 12.283], [8.867, 2.793, 7.972], [1.764, 2.23, 12.399], [2.251, 5.004, 8.845], [7.91, 5.144, 8.295], [0.558, 8.098, 10.804], [3.472, 9.816, 8.326], [0.101, 9.286, 9.798], [0.689, 3.083, 15.987], [2.646, 6.268, 13.017], [1.478, 9.628, 22.65], [9.512, 9.042, 14.376], [0.973, 3.435, 18.022], [3.837, 6.765, 15.61], [2.104, 4.681, 16.213], [6.721, 6.13, 22.653], [0.227, 8.823, 17.326], [8.398, 7.407, 16.296], [1.793, 7.878, 20.834], [9.536, 9.633, 22.601], [9.532, 6.137, 22.608], [8.696, 2.774, 18.948], [3.175, 6.304, 18.945], [5.573, 0.88, 22.222], [4.323, 4.387, 20.64], [8.165, 6.133, 21.131], [0.608, 0.74, 18.443], [4.443, 8.043, 18.568], [4.323, 0.88, 20.636], [7.049, 4.382, 20.838], [6.248, 6.654, 15.714], [7.048, 0.881, 20.837], [4.631, 4.383, 17.41], [4.279, 6.14, 22.599], [0.254, 6.325, 18.629], [8.521, 9.487, 19.043], [5.577, 4.382, 22.225], [1.664, 10.141, 17.283], [7.047, 7.882, 20.84], [2.86, 4.466, 18.131], [1.796, 0.88, 20.833], [9.575, 0.882, 20.647], [9.535, 2.631, 22.602], [6.722, 9.632, 22.653], [1.794, 4.384, 20.828], [2.911, 9.629, 21.117], [4.28, 9.633, 22.59], [6.281, 10.234, 16.423], [9.226, 0.844, 18.596], [0.33, 0.88, 22.228], [9.574, 4.384, 20.648], [5.573, 7.881, 22.226], [4.785, 0.955, 16.634], [0.331, 4.381, 22.229], [6.113, 2.616, 18.742], [0.328, 7.879, 22.232], [9.742, 4.617, 16.575], [1.477, 6.126, 22.652], [3.49, 8.682, 16.73], [1.478, 2.634, 22.645], [3.023, 9.696, 18.912], [3.221, 2.581, 18.978], [6.383, 4.541, 18.235], [2.914, 6.132, 21.12], [8.163, 9.632, 21.13], [4.28, 2.632, 22.59], [9.899, 4.557, 18.576], [6.722, 2.631, 22.649], [5.685, 9.695, 18.334], [1.386, 1.224, 16.006], [8.165, 2.631, 21.128], [9.395, 7.716, 18.284], [2.912, 2.633, 21.115], [4.004, 3.274, 14.442], [7.156, 4.642, 16.389], [9.576, 7.878, 20.647], [0.945, 4.047, 14.023], [1.697, 5.94, 14.685], [4.719, 1.292, 18.6], [4.322, 7.88, 20.638], [2.04, 7.987, 15.259], [7.315, 0.73, 14.698], [4.648, 3.497, 12.227], [4.333, 3.39, 13.338], [5.984, 8.567, 15.485], [9.942, 8.153, 11.98], [3.158, 7.811, 15.839], [8.362, 1.348, 15.619], [5.76, 6.733, 17.737], [8.516, 3.977, 15.981]]}, "structure_after_r2SCAN": {"cell_angstrom": [10.5, 10.5, 28.0], "elements": "O O O O Si Si O Si Si Si Si O O Si O O O O Si O O O Si O O O Si Si O Si Si Si Si O O O O Si O O O Si O Si O O O O Si O O O O O O Si Si O Si O O O O O Si O O O O Si O O Hf O O O O O O O O O O O O O O Hf O Hf O Hf O O Hf O O O O O Hf Hf O Hf O O O O O Hf O Hf Hf Hf O Hf O Hf O Hf O O O O O O Hf Hf Hf O Hf O O O Hf Hf Hf O O O O Hf Hf O O O O C O O C Be O Be", "tags": "1110011010111111010010010010010001010111011110111000001101001110101001011121111211222112221122121211212122222221122212121212111222121121211211121111111111", "positions_angstrom": [[1.269, 4.654, 11.397], [10.326, 6.768, 14.434], [9.284, 2.86, 15.508], [1.158, 9.436, 7.424], [10.282, 9.322, 8.23], [6.852, 6.098, 12.869], [3.229, 0.279, 12.802], [3.871, 9.848, 6.738], [0.786, 3.589, 12.519], [7.702, 5.45, 6.69], [3.674, 0.281, 9.602], [3.882, 6.788, 10.706], [0.623, 6.743, 9.996], [9.087, 7.73, 14.69], [4.316, 8.407, 12.736], [9.754, 3.11, 12.28], [6.388, 6.367, 6.49], [0.564, 10.554, 12.451], [8.786, 3.986, 9.083], [4.925, 8.612, 6.568], [10.299, 4.382, 9.319], [4.45, 1.598, 9.06], [5.206, 7.167, 7.251], [8.436, 10.466, 12.176], [5.641, 7.363, 8.816], [8.546, 9.056, 5.65], [3.231, 7.434, 12.016], [4.771, 2.083, 7.546], [7.656, 3.997, 5.955], [1.047, 5.193, 9.892], [1.164, 9.407, 5.812], [3.706, 4.853, 8.146], [9.131, 0.048, 6.053], [4.904, 4.945, 9.292], [3.899, 6.18, 7.211], [7.984, 3.664, 10.416], [9.299, 10.493, 7.683], [8.212, 3.472, 11.991], [5.848, 10.541, 12.899], [7.758, 7.194, 13.803], [9.624, 7.906, 7.77], [9.746, 9.659, 12.689], [2.016, 8.382, 11.468], [7.269, 0.773, 12.946], [4.625, 10.024, 10.67], [0.422, 7.996, 5.404], [2.296, 0.66, 10.391], [6.392, 6.394, 11.307], [5.295, 6.348, 10.061], [3.931, 3.467, 7.315], [6.352, 2.299, 7.414], [4.395, 0.877, 6.503], [0.125, 0.099, 5.347], [2.744, 9.601, 5.554], [7.81, 1.15, 16.864], [1.93, 0.79, 11.985], [9.46, 7.758, 6.134], [7.832, 4.806, 12.806], [7.792, 2.586, 6.761], [8.871, 6.288, 5.914], [8.322, 6.475, 18.77], [7.215, 2.282, 12.411], [5.679, 5.944, 13.952], [8.246, 1.367, 5.771], [4.507, 9.942, 12.279], [8.867, 2.793, 7.972], [1.758, 2.334, 12.344], [2.251, 5.004, 8.845], [7.91, 5.144, 8.295], [0.574, 8.132, 10.777], [3.472, 9.816, 8.326], [0.135, 9.335, 9.784], [0.842, 3.239, 16.119], [2.7, 6.321, 13.025], [1.602, 10.218, 22.433], [9.47, 9.251, 14.232], [1.141, 4.034, 18.087], [3.785, 7.044, 15.688], [2.296, 4.83, 16.081], [6.845, 6.719, 22.436], [0.293, 9.433, 17.146], [8.472, 7.783, 16.213], [1.917, 8.467, 20.616], [9.66, 10.222, 22.383], [9.656, 6.727, 22.391], [8.625, 3.486, 18.72], [3.278, 6.825, 18.749], [5.697, 1.47, 22.004], [4.447, 4.977, 20.423], [8.289, 6.723, 20.914], [0.333, 1.597, 17.643], [4.572, 8.446, 18.329], [4.447, 1.47, 20.418], [7.173, 4.972, 20.62], [6.24, 6.878, 15.695], [7.172, 1.471, 20.62], [4.909, 4.925, 17.261], [4.403, 6.73, 22.381], [0.393, 6.967, 18.325], [8.609, 10.09, 18.846], [5.701, 4.971, 22.008], [1.759, 10.689, 17.072], [7.171, 8.471, 20.622], [3.09, 4.951, 17.945], [1.92, 1.47, 20.616], [9.699, 1.471, 20.43], [9.659, 3.221, 22.385], [6.846, 10.221, 22.436], [1.918, 4.974, 20.61], [3.035, 10.219, 20.9], [4.404, 10.222, 22.373], [6.203, 10.577, 16.144], [9.07, 1.521, 18.364], [0.454, 1.469, 22.011], [9.698, 4.974, 20.431], [5.697, 8.47, 22.008], [4.751, 1.32, 16.363], [0.455, 4.97, 22.012], [6.141, 2.964, 18.584], [0.452, 8.468, 22.014], [9.996, 4.983, 16.382], [1.601, 6.716, 22.434], [3.349, 9.033, 16.619], [1.602, 3.223, 22.427], [3.078, 10.469, 18.676], [3.363, 3.098, 18.764], [6.638, 4.851, 18.202], [3.038, 6.721, 20.903], [8.287, 10.221, 20.912], [4.404, 3.222, 22.372], [10.081, 5.206, 18.375], [6.846, 3.221, 22.432], [5.725, 10.143, 18.104], [1.879, 1.585, 15.692], [8.289, 3.221, 20.91], [9.472, 8.308, 18.095], [3.036, 3.222, 20.898], [4.068, 3.383, 14.207], [7.406, 5.021, 16.337], [9.7, 8.468, 20.43], [0.958, 4.18, 14.017], [1.659, 6.08, 14.634], [4.718, 1.661, 18.34], [4.446, 8.47, 20.42], [1.998, 8.196, 15.092], [7.523, 0.852, 14.538], [4.676, 3.854, 12.011], [4.372, 3.633, 13.115], [5.921, 8.784, 15.427], [9.921, 8.238, 11.912], [3.063, 8.089, 15.764], [8.334, 1.7, 15.521], [5.933, 7.174, 17.74], [8.734, 4.312, 15.892]]}, "run_times": ["melt and quench of 2 cells with the learned potential PET-MAD, 64 runs (154 atoms): 2,190 to 4,213 s each on 4 vCPUs (AMD EPYC, Intel Xeon).", "r²SCAN relaxation, 121 runs (154 atoms): 111 to 4,008 s each on 16 vCPUs (AMD EPYC, Intel Xeon).", "HSE06 single point, 4 runs (154 atoms): 328 to 388 s each on 16 vCPUs (AMD EPYC)."]}